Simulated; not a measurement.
{"formula": "NaMnF3", "space_group": "Pnma", "property": "effective masses", "method": {"name": "r²SCAN+U without spin–orbit coupling or phonons, as the bare bands' conductivity masses, averaged over each edge's carriers at 300 K", "program": "The DFT code and BoltzTraP2 26.3.1"}, "notes": ["A carrier's mass is the harmonic mean over directions.", "The distance to the next band is the least at one k-point, among the states within 0.1 eV of the edge.", "The moments are held in their order, which a real crystal may have lost at 300 K. Another order, even of nearly the same energy, can halve or double a heavy mass.", "Values are capped at 50 mₑ. A heavier mass is only rough, and the interpolation's noise can make it far too light.", "These masses can depend strongly on the U, and with the same U two codes differed by a quarter in one of our tests. Real carriers in such a crystal may hop as small polarons, which are left out.", "Coordinates of k are in the reciprocal axes of the conventional cell.", "The remaining notes are on the crystal's structure and ground state.", "In our tests on five chlorides and bromides, the gap in r²SCAN with a U was up to 1.5 eV too narrow. We have tested no fluoride, whose gap may be several eV too narrow.", "r²SCAN+U can choose the wrong magnetic order, or give one to a crystal that really has none."], "caution": "Some of these results are doubtful; see the notes after them.", "structure": {"cell": {"a": 5.756, "b": 7.968, "c": 5.506}, "sites": [["Na", "4c", 0.0616, 0.25, 0.5182], ["Mn", "4a", 0, 0, 0], ["F", "4c", 0.4428, 0.25, 0.3757], ["F", "8d", 0.1951, 0.5656, 0.3098]], "relaxed_in": "r²SCAN+U (U = 1.7 eV on Mn)", "starting_structure": "a measured one from the Crystallography Open Database"}, "values": {"electron_mass_mₑ": 0.54, "electron_masses_by_direction_mₑ": {"along c": 0.54, "along a": 0.54, "along b": 0.55}, "electron_density_of_states_mass_mₑ": 0.54, "effective_density_of_conduction_states_at_300_K_per_cm3": 9.9e+18, "conduction_bottom_at": "Γ", "distance_to_the_next_conduction_band_of_its_spin_eV": 1.67, "hole_mass_mₑ": 14, "hole_masses_by_direction_mₑ": {"along a": 7.1, "along c": 13, "along b": "over 50"}, "hole_density_of_states_mass_mₑ": 15, "effective_density_of_valence_states_at_300_K_per_cm3": 1.4e+21, "valence_top_at": "zone-boundary point k = (0, 0.5, 0.5)", "distance_to_the_next_valence_band_of_its_spin_eV": 0.0}, "ground_state": {"method": "r²SCAN+U", "program": "dft", "energy_above_hull_meV_per_atom": 0, "magnetic_order": "antiferromagnetic"}, "notes_on_the_results": {"notes": ["Holes, whose edge lies at the zone-boundary point k = (0, 0.5, 0.5): 7.10 mₑ along a, 13.3 along c and 190 along b, with a harmonic mean of 13.6. Their density-of-states mass, with all bands and valleys, is 14.5 mₑ. At the edge's own wavevector, the next band of its spin lies 0.02 eV lower. Among the states within 0.1 eV of the edge, that vertical distance falls to zero."], "on_the_method": {"known_error": "We have no test on magnets or on bands as narrow as its holes', whose masses depend strongly on the functional and the U, and whose real carriers often hop as small polarons."}}, "run_times": {"this_property": ["r²SCAN+U single point with band energies, 5 runs (20 atoms, 150 k-points, spin-polarised): from 22 s (bands at 67 k-points) to 51 s (bands at 320 k-points) on 16 vCPUs (AMD EPYC), summing to 2.8 min.", "BoltzTraP2, band interpolation and Boltzmann transport (20 atoms, 10 bands, 361 irreducible k-points): 6 s on 4 vCPUs (AMD EPYC).", "Together these used 46 vCPU-minutes."]}}